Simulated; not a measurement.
{"formula": "C8H14N4O6P2", "space_group": "P-1", "property": "effective masses", "method": {"name": "r²SCAN+rVV10 without spin–orbit coupling or phonons, as the bare bands' conductivity masses, averaged over each edge's carriers at 300 K", "program": "The DFT code and BoltzTraP2 26.3.1"}, "notes": ["A carrier's mass is the harmonic mean over directions.", "The distance to the next band is the least at one k-point, among the states within 0.1 eV of the edge.", "A density-of-states mass gives the effective density of states at 300 K, and can lie under the conductivity mass where a band isn't parabolic.", "Values are capped at 50 mₑ. A heavier mass is only rough, and the interpolation's noise can make it far too light.", "Coordinates of k are in the reciprocal axes of the conventional cell.", "The remaining notes are on the crystal's structure and ground state.", "In a crystal of molecules, the gap in r²SCAN+rVV10 was typically 35 to 45% narrower than by G₀W₀ in our tests."], "structure": {"cell": {"a": 5.362, "b": 9.196, "c": 12.775, "alpha": 94.97, "beta": 97.03, "gamma": 98.75}, "sites": [["C", "2i", 0.0273, 0.2872, 0.2966], ["C", "2i", 0.0232, 0.7512, 0.5189], ["C", "2i", 0.0829, 0.6848, 0.6117], ["C", "2i", 0.1573, 0.1542, 0.4881], ["C", "2i", 0.2017, 0.1912, 0.3035], ["C", "2i", 0.2437, 0.0892, 0.8177], ["C", "2i", 0.2652, 0.1262, 0.3973], ["C", "2i", 0.3602, 0.2423, 0.8742], ["H", "2i", 0.0197, 0.6615, 0.7748], ["H", "2i", 0.0184, 0.3185, 0.8299], ["H", "2i", 0.0375, 0.2643, 0.9491], ["H", "2i", 0.1265, 0.0252, 0.8673], ["H", "2i", 0.1225, 0.1002, 0.7446], ["H", "2i", 0.1914, 0.7171, 0.3691], ["H", "2i", 0.2103, 0.1081, 0.5611], ["H", "2i", 0.207, 0.4308, 0.9291], ["H", "2i", 0.2927, 0.1657, 0.2345], ["H", "2i", 0.3016, 0.0255, 0.0432], ["H", "2i", 0.3174, 0.5119, 0.6336], ["H", "2i", 0.4048, 0.0522, 0.3974], ["H", "2i", 0.3941, 0.0283, 0.7983], ["H", "2i", 0.4204, 0.4459, 0.1166], ["P", "2i", 0.4519, 0.7737, -0.0026], ["P", "2i", 0.4654, 0.6511, 0.2185], ["O", "2i", 0.239, 0.8568, 0.0192], ["O", "2i", 0.2763, 0.7402, 0.2595], ["O", "2i", 0.3049, 0.509, 0.1499], ["O", "2i", 0.3471, 0.1369, 0.0631], ["O", "2i", 0.3287, 0.3861, 0.7023], ["O", "2i", 0.3758, 0.6225, 0.9367], ["N", "2i", 0.145, 0.3215, 0.8987], ["N", "2i", 0.1664, 0.696, 0.4485], ["N", "2i", 0.2512, 0.5941, 0.5868], ["N", "2i", 0.2999, 0.6014, 0.4894]], "relaxed_in": "r²SCAN+rVV10", "starting_structure": "a measured one from the Crystallography Open Database"}, "values": {"electron_mass_mₑ": 3.3, "electron_masses_by_direction_mₑ": {"at 14° from a": 1.6, "at 15° from the normal to the ac plane": 3.5, "normal to the ab plane": "over 50"}, "electron_density_of_states_mass_mₑ": 3.8, "effective_density_of_conduction_states_at_300_K_per_cm3": 1.8e+20, "conduction_bottom_at": "zone-boundary point k = (0.5, 0, −0.5)", "distance_to_the_next_conduction_band_eV": 0.13, "hole_mass_mₑ": 8.6, "hole_masses_by_direction_mₑ": {"along a": 3.0, "at 11° from [01−1]": "over 50", "at 12° from [111]": "over 50"}, "hole_density_of_states_mass_mₑ": 7.4, "effective_density_of_valence_states_at_300_K_per_cm3": 5e+20, "valence_top_at": "zone-boundary point k = (0.5, −0.5, 0)", "distance_to_the_next_valence_band_eV": 0.18}, "ground_state": {"method": "r²SCAN+rVV10", "program": "dft", "energy_above_hull_meV_per_atom": 205, "magnetic_order": "none"}, "notes_on_the_results": {"notes": ["Electrons, whose edge lies at the zone-boundary point k = (0.5, 0, −0.5): 1.61 mₑ at 14° from a, 3.51 at 15° from the normal to the ac plane and 6700 normal to the ab plane, with a harmonic mean of 3.31. Their density-of-states mass, with all bands and valleys, is 3.77 mₑ. At the edge's own wavevector, the next band lies 0.36 eV higher. Among the states within 0.1 eV of the edge, that vertical distance falls to about 0.13 eV.", "Holes, whose edge lies at the zone-boundary point k = (0.5, −0.5, 0): 2.95 mₑ along a, 130 at 11° from [01−1] and 300 at 12° from [111], with a harmonic mean of 8.58. Their density-of-states mass, with all bands and valleys, is 7.36 mₑ. At the edge's own wavevector, the next band lies 0.32 eV lower. Among the states within 0.1 eV of the edge, that vertical distance falls to about 0.18 eV."], "on_the_method": {"known_error": "We have no test on crystals of molecules or on bands as narrow as its electrons' and holes', whose masses depend strongly on the functional, and whose real carriers often hop as small polarons."}}, "run_times": {"this_property": ["r²SCAN+rVV10 single point with band energies, 4 runs (68 atoms, 20 k-points): from 24 s (bands at 58 k-points) to 58 s (bands at 320 k-points) on 16 vCPUs (AMD EPYC), summing to 2.9 min.", "BoltzTraP2, band interpolation and Boltzmann transport (68 atoms, 6 bands, 267 irreducible k-points): 3 s on 4 vCPUs (AMD EPYC).", "Together these used 47 vCPU-minutes."]}}